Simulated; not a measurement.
{"formula": "PtO2", "space_group": "P6_3mc", "property": "band gap under pressure", "method": {"name": "r²SCAN+rVV10, from cells of slightly less and more volume with the shape and atoms relaxed, at 0 K", "program": "dft", "known_error": "In our tests of r²SCAN on nine mostly stiff crystals without moments, the gap's dE/d ln V was on average 1.0 eV from the measured one and its dE/dP 7 meV per GPa, though a soft crystal's error per GPa can be many times that."}, "notes": ["Its molecules, chains or layers are only weakly bound to one another, so the modulus, and any slope per GPa, is rough.", "The slopes leave out spin–orbit coupling, which can change them.", "The remaining notes are on the crystal's structure and ground state.", "In our tests on compounds of Rh, Ir, Pd, Pt or Au with oxygen or a halogen, the gap in r²SCAN+rVV10 was typically 30 to 50% narrower than HSE06's, which may itself be too wide."], "caution": "Some of these results are doubtful; see the notes after them.", "values": {"gap_slope_with_pressure_meV_per_GPa": -28.0, "gap_slope_with_log_volume_eV": 1.64, "least_direct_gap_slope_with_log_volume_eV": 0.33, "hydrostatic_bulk_modulus_GPa": 58.4}, "measured": ["Measured on PtO2 (Pa-3): bulk modulus 314 GPa."], "structure": {"cell": {"a": 3.118, "c": 8.246}, "sites": [["Pt", "2b", "1/3", "2/3", 0], ["O", "2a", 0, 0, 0.1133], ["O", "2b", "1/3", "2/3", 0.387]], "relaxed_in": "r²SCAN+rVV10", "starting_structure": "a calculated one from the Materials Project"}, "ground_state": {"method": "r²SCAN+rVV10", "program": "dft", "energy_above_hull_meV_per_atom": 73, "band_gap_eV": 1.67, "band_gap_with_spin_orbit_eV": 1.69, "magnetic_order": "none"}, "notes_on_the_results": {"notes": ["With 2% less and more volume (steps of 0.02 in ln V), and the shape and atoms relaxed, the pressure changes by +1.31 and −1.02 GPa, which is a bulk modulus of 58.4 GPa. Each 1% of volume changes a by 0.04% and c by 0.91%.", "The r²SCAN+rVV10 gap changes by −35 meV when squeezed and by +31 meV when stretched, so dE/d ln V is 1.64 eV and dE/dP is −28.0 meV per GPa.", "The least direct gap changes by −8 meV when squeezed and by +5 meV when stretched, so its dE/d ln V is 0.33 eV and its dE/dP is −5.6 meV per GPa.", "A slope of under 1 eV in the volume is within the method's error, so even its sign is unsure.", "The remaining notes are on the crystal's structure and ground state.", "The crystal lies 73 meV per atom above another structure of this formula, a measured one (COD 1530633) in space group Pnnm."]}, "run_times": {"this_property": ["r²SCAN+rVV10 relaxation in a fixed cell, 5 runs (6 atoms, 720 k-points): from 8 s (1 step) to 15 s (4 steps) on 4 vCPUs (AMD EPYC), summing to 55 s.", "r²SCAN+rVV10 single point with band energies, 3 runs (6 atoms, 192 k-points, bands at 50 k-points): 7 to 8 s each on 4 vCPUs (AMD EPYC), summing to 22 s.", "Together these used 5.1 vCPU-minutes."]}}